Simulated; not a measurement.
{"material": "amorphous Ta₀.₈La₀.₂O₂.₃ on GaN", "family": "amorphous insulators on GaN and silicon carbide", "design": {"channel": "GaN", "host": "Ta", "guest": "La", "share": 0.2, "nitrogen": 0}, "what": "one periodic stack of amorphous Ta₀.₈La₀.₂O₂.₃ and GaN(0001), with two interfaces", "formula": "Ga120La6Ta24H18N120O78", "method": "Quenched from the melt with the learned potential PET-MAD, and partly relaxed in r²SCAN with the channel's inner planes held. The barriers use this stack's line-up, HSE06 edges for the channel, and dielectric-dependent PBE0 edges for the vibrating glass. The channel is two mirrored halves, whose backs are capped with hydrogen and face each other across a gap.", "check_against_measurements": {"summary": "Barriers for holes were compared with 18 photoemission values from three groups, mostly of simple oxides on GaN. A change of insulator within one group's values was 0.63 eV off, against 1.03 eV for predicting no change, but among the metal oxides alone it was hardly better than predicting no change. Barriers for electrons failed the same check (1.6 eV off, no better than no change), and oxynitrides, the interface's own dipole and the other properties are unchecked.", "properties": {"barrier for holes": {"bar": "missed, with an error in a change of 0.63 eV, where 0.5 was allowed and predicting no change gives 1.03", "least_change_taken_as_resolved": "0.65 eV"}}, "failed": {"barrier for electrons": "an error in a change of 1.63 eV, against a bar of 0.50 and 1.60 for predicting no change"}}, "known_limit": "Against 12 measured cases on GaN and SiC, ten of this method's conduction edges were within about 0.8 eV, as often high as low. MgO's was about 3 eV too low, and that of an oxide of Al and Ti 1.5 eV too high. So a change in the barrier for electrons between insulators was no better than predicting none.", "caveats": ["By our own rule, a cell is partly crystallised if its cations' strongest Bragg peak is over half a perfect crystal's. Glassy ones have 0.15 to 0.4 of it, and some lie between.", "The hybrid's gaps of these glasses can miss those of real films by about 2 eV either way. Silica's is 9.9 eV against a measured 8.9 (Afanas'ev and Stesmans, 2000), and MgO's barriers on GaN are 2.3 eV for holes and 0.1 for electrons, against a measured 1.2 and 2.8 (Supardan and colleagues, 2019)."], "against_photoemission": "This very pair wasn't compared. In the check's Ta₂O₅ on GaN, the insulator's conduction edge over the channel's valence edge is 0.78 eV above one group's measured value, and the barrier for holes is 0.44 eV above one group's measured value. This design may miss by another amount.", "quench_ps": 13.8, "partly_crystallised": false, "strongest_bragg_peak_of_the_cations": 0.269, "barriers_ev": {"electrons": 1.563, "holes": 0.972}, "r2scan_gap_at_one_k_point_ev": 2.384, "largest_force_left_ev_angstrom": 0.232, "structure_from_learned_potential": {"lattice_angstrom": [[9.567, 5.524, 0.0], [-9.567, 5.524, 0.0], [0.0, 0.0, 46.682]], "sites_fractional": [["Ga", 0.9996, 0.5004, 0.5986], ["Ga", 0.1641, 0.831, 0.599], ["Ga", 0.9991, 0.0013, 0.6001], ["Ga", 0.1688, 0.3374, 0.5984], ["Ga", 0.3278, 0.6681, 0.5995], ["Ga", 0.3293, 0.1657, 0.6008], ["Ga", 0.5039, 0.5045, 0.6008], ["Ga", 0.6596, 0.8311, 0.6016], ["Ga", 0.4936, 0.0016, 0.6034], ["Ga", 0.6709, 0.3451, 0.6051], ["Ga", 0.8324, 0.6717, 0.5991], ["Ga", 0.832, 0.1685, 0.601], ["N", 0.1646, 0.6663, 0.5853], ["N", 0.3314, 0.0005, 0.5868], ["N", 0.1656, 0.1681, 0.5864], ["N", 0.336, 0.5039, 0.587], ["N", 0.4957, 0.8372, 0.5876], ["N", 0.5002, 0.3344, 0.5892], ["N", 0.6655, 0.6706, 0.586], ["N", 0.8281, 0.9988, 0.5881], ["N", 0.6647, 0.172, 0.5905], ["N", 0.8332, 0.5034, 0.5871], ["N", 0.0005, 0.8373, 0.5868], ["N", 0.9975, 0.3315, 0.5864], ["Ga", 0.1668, 0.6667, 0.5443], ["Ga", 0.3338, 0.0001, 0.5454], ["Ga", 0.1669, 0.1664, 0.545], ["Ga", 0.3344, 0.5009, 0.5451], ["Ga", 0.4997, 0.8345, 0.5458], ["Ga", 0.5006, 0.3334, 0.5463], ["Ga", 0.6663, 0.6675, 0.5449], ["Ga", 0.8322, 0.9994, 0.5458], ["Ga", 0.6658, 0.1677, 0.5468], ["Ga", 0.8325, 0.4997, 0.5454], ["Ga", 0.0003, 0.834, 0.545], ["Ga", 0.9994, 0.3326, 0.5448], ["N", 0.0, 0.5, 0.5317], ["N", 0.1667, 0.8333, 0.5317], ["N", 0.0, 0.0, 0.5317], ["N", 0.1667, 0.3333, 0.5317], ["N", 0.3333, 0.6667, 0.5317], ["N", 0.3333, 0.1667, 0.5317], ["N", 0.5, 0.5, 0.5317], ["N", 0.6667, 0.8333, 0.5317], ["N", 0.5, 0.0, 0.5317], ["N", 0.6667, 0.3333, 0.5317], ["N", 0.8333, 0.6667, 0.5317], ["N", 0.8333, 0.1667, 0.5317], ["Ga", 0.0, 0.5, 0.4898], ["Ga", 0.1667, 0.8333, 0.4898], ["Ga", 0.0, 0.0, 0.4898], ["Ga", 0.1667, 0.3333, 0.4898], ["Ga", 0.3333, 0.6667, 0.4898], ["Ga", 0.3333, 0.1667, 0.4898], ["Ga", 0.5, 0.5, 0.4898], ["Ga", 0.6667, 0.8333, 0.4898], ["Ga", 0.5, 0.0, 0.4898], ["Ga", 0.6667, 0.3333, 0.4898], ["Ga", 0.8333, 0.6667, 0.4898], ["Ga", 0.8333, 0.1667, 0.4898], ["N", 0.1667, 0.6667, 0.4761], ["N", 0.3333, 1.0, 0.4761], ["N", 0.1667, 0.1667, 0.4761], ["N", 0.3333, 0.5, 0.4761], ["N", 0.5, 0.8333, 0.4761], ["N", 0.5, 0.3333, 0.4761], ["N", 0.6667, 0.6667, 0.4761], ["N", 0.8333, 1.0, 0.4761], ["N", 0.6667, 0.1667, 0.4761], ["N", 0.8333, 0.5, 0.4761], ["N", 0.0, 0.8333, 0.4761], ["N", 1.0, 0.3333, 0.4761], ["Ga", 0.1667, 0.6667, 0.4341], ["Ga", 0.3333, 1.0, 0.4341], ["Ga", 0.1667, 0.1667, 0.4341], ["Ga", 0.3333, 0.5, 0.4341], ["Ga", 0.5, 0.8333, 0.4341], ["Ga", 0.5, 0.3333, 0.4341], ["Ga", 0.6667, 0.6667, 0.4341], ["Ga", 0.8333, 1.0, 0.4341], ["Ga", 0.6667, 0.1667, 0.4341], ["Ga", 0.8333, 0.5, 0.4341], ["Ga", 0.0, 0.8333, 0.4341], ["Ga", 1.0, 0.3333, 0.4341], ["N", 0.0, 0.5, 0.4204], ["N", 0.1667, 0.8333, 0.4204], ["N", 0.0, 0.0, 0.4204], ["N", 0.1667, 0.3333, 0.4204], ["N", 0.3333, 0.6667, 0.4204], ["N", 0.3333, 0.1667, 0.4204], ["N", 0.5, 0.5, 0.4204], ["N", 0.6667, 0.8333, 0.4204], ["N", 0.5, 0.0, 0.4204], ["N", 0.6667, 0.3333, 0.4204], ["N", 0.8333, 0.6667, 0.4204], ["N", 0.8333, 0.1667, 0.4204], ["Ga", 0.0, 0.5, 0.3785], ["Ga", 0.1667, 0.8333, 0.3785], ["Ga", 0.0, 0.0, 0.3785], ["Ga", 0.1667, 0.3333, 0.3785], ["Ga", 0.3333, 0.6667, 0.3785], ["Ga", 0.3333, 0.1667, 0.3785], ["Ga", 0.5, 0.5, 0.3785], ["Ga", 0.6667, 0.8333, 0.3785], ["Ga", 0.5, 0.0, 0.3785], ["Ga", 0.6667, 0.3333, 0.3785], ["Ga", 0.8333, 0.6667, 0.3785], ["Ga", 0.8333, 0.1667, 0.3785], ["N", 0.1667, 0.6667, 0.3648], ["N", 0.3333, 1.0, 0.3648], ["N", 0.1667, 0.1667, 0.3648], ["N", 0.3333, 0.5, 0.3648], ["N", 0.5, 0.8333, 0.3648], ["N", 0.5, 0.3333, 0.3648], ["N", 0.6667, 0.6667, 0.3648], ["N", 0.8333, 1.0, 0.3648], ["N", 0.6667, 0.1667, 0.3648], ["N", 0.8333, 0.5, 0.3648], ["N", 0.0, 0.8333, 0.3648], ["N", 1.0, 0.3333, 0.3648], ["H", 0.3333, 1.0, 0.3429], ["H", 0.1667, 0.1667, 0.3429], ["H", 0.3333, 0.5, 0.3429], ["H", 0.5, 0.8333, 0.3429], ["H", 0.6667, 0.6667, 0.3429], ["H", 0.6667, 0.1667, 0.3429], ["H", 0.8333, 0.5, 0.3429], ["H", 0.0, 0.8333, 0.3429], ["H", 1.0, 0.3333, 0.3429], ["Ga", 0.9988, 0.4984, 0.0028], ["Ga", 0.1648, 0.8376, 0.001], ["Ga", 0.9961, 0.9989, 0.997], ["Ga", 0.1717, 0.3401, 1.0], ["Ga", 0.329, 0.6709, 0.0014], ["Ga", 0.3317, 0.1653, 0.0013], ["Ga", 0.4989, 0.4974, 0.0033], ["Ga", 0.658, 0.8237, 0.9978], ["Ga", 0.5005, 0.001, 0.0013], ["Ga", 0.6661, 0.332, 0.9988], ["Ga", 0.838, 0.6643, 0.9973], ["Ga", 0.8336, 0.1656, 0.0013], ["N", 0.1626, 0.6692, 0.0147], ["N", 0.3336, 0.0007, 0.0149], ["N", 0.1636, 0.1677, 0.0127], ["N", 0.3344, 0.5061, 0.0145], ["N", 0.4993, 0.8332, 0.0142], ["N", 0.5005, 0.3305, 0.0149], ["N", 0.6708, 0.6645, 0.0126], ["N", 0.8268, 0.994, 0.0124], ["N", 0.6676, 0.1677, 0.0134], ["N", 0.83, 0.4973, 0.0137], ["N", 0.9968, 0.8341, 0.013], ["N", 0.0011, 0.3314, 0.0147], ["Ga", 0.1665, 0.6675, 0.0562], ["Ga", 0.3334, 0.0001, 0.0561], ["Ga", 0.1655, 0.1664, 0.055], ["Ga", 0.3329, 0.5007, 0.0562], ["Ga", 0.5008, 0.8334, 0.0557], ["Ga", 0.5005, 0.3324, 0.0561], ["Ga", 0.6687, 0.6675, 0.055], ["Ga", 0.8326, 0.9985, 0.0547], ["Ga", 0.667, 0.1674, 0.0555], ["Ga", 0.832, 0.4999, 0.0554], ["Ga", 0.9991, 0.8334, 0.0549], ["Ga", 0.0004, 0.3327, 0.0561], ["N", 0.0, 0.5, 0.0693], ["N", 0.1667, 0.8333, 0.0693], ["N", 0.0, 0.0, 0.0693], ["N", 0.1667, 0.3333, 0.0693], ["N", 0.3333, 0.6667, 0.0693], ["N", 0.3333, 0.1667, 0.0693], ["N", 0.5, 0.5, 0.0693], ["N", 0.6667, 0.8333, 0.0693], ["N", 0.5, 0.0, 0.0693], ["N", 0.6667, 0.3333, 0.0693], ["N", 0.8333, 0.6667, 0.0693], ["N", 0.8333, 0.1667, 0.0693], ["Ga", 0.0, 0.5, 0.1113], ["Ga", 0.1667, 0.8333, 0.1113], ["Ga", 0.0, 0.0, 0.1113], ["Ga", 0.1667, 0.3333, 0.1113], ["Ga", 0.3333, 0.6667, 0.1113], ["Ga", 0.3333, 0.1667, 0.1113], ["Ga", 0.5, 0.5, 0.1113], ["Ga", 0.6667, 0.8333, 0.1113], ["Ga", 0.5, 0.0, 0.1113], ["Ga", 0.6667, 0.3333, 0.1113], ["Ga", 0.8333, 0.6667, 0.1113], ["Ga", 0.8333, 0.1667, 0.1113], ["N", 0.1667, 0.6667, 0.125], ["N", 0.3333, 1.0, 0.125], ["N", 0.1667, 0.1667, 0.125], ["N", 0.3333, 0.5, 0.125], ["N", 0.5, 0.8333, 0.125], ["N", 0.5, 0.3333, 0.125], ["N", 0.6667, 0.6667, 0.125], ["N", 0.8333, 1.0, 0.125], ["N", 0.6667, 0.1667, 0.125], ["N", 0.8333, 0.5, 0.125], ["N", 0.0, 0.8333, 0.125], ["N", 1.0, 0.3333, 0.125], ["Ga", 0.1667, 0.6667, 0.1669], ["Ga", 0.3333, 1.0, 0.1669], ["Ga", 0.1667, 0.1667, 0.1669], ["Ga", 0.3333, 0.5, 0.1669], ["Ga", 0.5, 0.8333, 0.1669], ["Ga", 0.5, 0.3333, 0.1669], ["Ga", 0.6667, 0.6667, 0.1669], ["Ga", 0.8333, 1.0, 0.1669], ["Ga", 0.6667, 0.1667, 0.1669], ["Ga", 0.8333, 0.5, 0.1669], ["Ga", 0.0, 0.8333, 0.1669], ["Ga", 1.0, 0.3333, 0.1669], ["N", 0.0, 0.5, 0.1806], ["N", 0.1667, 0.8333, 0.1806], ["N", 0.0, 0.0, 0.1806], ["N", 0.1667, 0.3333, 0.1806], ["N", 0.3333, 0.6667, 0.1806], ["N", 0.3333, 0.1667, 0.1806], ["N", 0.5, 0.5, 0.1806], ["N", 0.6667, 0.8333, 0.1806], ["N", 0.5, 0.0, 0.1806], ["N", 0.6667, 0.3333, 0.1806], ["N", 0.8333, 0.6667, 0.1806], ["N", 0.8333, 0.1667, 0.1806], ["Ga", 0.0, 0.5, 0.2225], ["Ga", 0.1667, 0.8333, 0.2225], ["Ga", 0.0, 0.0, 0.2225], ["Ga", 0.1667, 0.3333, 0.2225], ["Ga", 0.3333, 0.6667, 0.2225], ["Ga", 0.3333, 0.1667, 0.2225], ["Ga", 0.5, 0.5, 0.2225], ["Ga", 0.6667, 0.8333, 0.2225], ["Ga", 0.5, 0.0, 0.2225], ["Ga", 0.6667, 0.3333, 0.2225], ["Ga", 0.8333, 0.6667, 0.2225], ["Ga", 0.8333, 0.1667, 0.2225], ["N", 0.1667, 0.6667, 0.2363], ["N", 0.3333, 1.0, 0.2363], ["N", 0.1667, 0.1667, 0.2363], ["N", 0.3333, 0.5, 0.2363], ["N", 0.5, 0.8333, 0.2363], ["N", 0.5, 0.3333, 0.2363], ["N", 0.6667, 0.6667, 0.2363], ["N", 0.8333, 1.0, 0.2363], ["N", 0.6667, 0.1667, 0.2363], ["N", 0.8333, 0.5, 0.2363], ["N", 0.0, 0.8333, 0.2363], ["N", 1.0, 0.3333, 0.2363], ["H", 0.3333, 1.0, 0.2581], ["H", 0.1667, 0.1667, 0.2581], ["H", 0.3333, 0.5, 0.2581], ["H", 0.5, 0.8333, 0.2581], ["H", 0.6667, 0.6667, 0.2581], ["H", 0.6667, 0.1667, 0.2581], ["H", 0.8333, 0.5, 0.2581], ["H", 0.0, 0.8333, 0.2581], ["H", 1.0, 0.3333, 0.2581], ["Ta", 0.793, 0.7335, 0.7821], ["O", 0.5984, 0.4867, 0.6948], ["O", 0.0621, 0.274, 0.8251], ["O", 0.1663, 0.3299, 0.6382], ["O", 0.4405, 0.5632, 0.8831], ["Ta", 0.7576, 0.5677, 0.6672], ["O", 0.9846, 0.9952, 0.9581], ["O", 0.609, 0.5208, 0.9194], ["O", 0.3416, 0.9724, 0.9083], ["Ta", 0.1136, 0.6301, 0.6664], ["O", 0.7344, 0.7249, 0.8638], ["O", 0.527, 0.0689, 0.8591], ["O", 0.133, 0.5263, 0.6945], ["O", 0.7193, 0.1528, 0.8189], ["Ta", 0.0616, 0.1857, 0.7388], ["O", 0.849, 0.002, 0.8431], ["O", 0.528, 0.9664, 0.7167], ["O", 0.3832, 0.2618, 0.9102], ["O", 0.4315, 0.3021, 0.7385], ["O", 0.8996, 0.3794, 0.7936], ["O", 0.1101, 0.9161, 0.6825], ["O", 0.4459, 0.2373, 0.8005], ["O", 0.0266, 0.504, 0.637], ["Ta", 0.4928, 0.3334, 0.9421], ["O", 0.1223, 0.7664, 0.7284], ["O", 0.624, 0.7872, 0.9591], ["O", 0.3138, 0.6958, 0.962], ["O", 0.5511, 0.855, 0.8606], ["Ta", 0.764, 0.1516, 0.7785], ["Ta", 0.2912, 0.982, 0.6622], ["Ta", 0.9866, 0.8271, 0.7136], ["Ta", 0.3339, 0.8611, 0.9419], ["O", 0.994, 0.4795, 0.9638], ["Ta", 0.053, 0.4358, 0.8172], ["O", 0.0241, 0.5179, 0.8495], ["Ta", 0.0079, 0.3141, 0.9402], ["O", 0.8752, 0.5774, 0.8955], ["O", 0.0964, 0.0414, 0.8425], ["La", 0.6489, 0.9892, 0.6751], ["O", 0.7396, 0.9323, 0.7182], ["La", 0.7857, 0.9705, 0.9303], ["O", 0.3118, 0.6488, 0.6402], ["La", 0.6724, 0.3599, 0.8216], ["O", 0.1263, 0.6937, 0.917], ["O", 0.6664, 0.7873, 0.7709], ["La", 0.4215, 0.6008, 0.9326], ["O", 0.2231, 0.3569, 0.7333], ["Ta", 0.579, 0.8284, 0.7377], ["O", 0.822, 0.6945, 0.6375], ["Ta", 0.0185, 0.0889, 0.8116], ["Ta", 0.0457, 0.6842, 0.8722], ["O", 0.9475, 0.7139, 0.8438], ["O", 0.9993, 0.0257, 0.6398], ["O", 0.5178, 0.7541, 0.6922], ["O", 0.8511, 0.177, 0.961], ["Ta", 0.4627, 0.1935, 0.7644], ["Ta", 0.0193, 0.1844, 0.6565], ["O", 0.0186, 0.1817, 0.6961], ["Ta", 0.9509, 0.5703, 0.9324], ["O", 0.1804, 0.3869, 0.9608], ["O", 0.04, 0.201, 0.917], ["La", 0.1335, 0.5478, 0.7435], ["Ta", 0.4114, 0.8998, 0.8778], ["O", 0.7087, 0.5586, 0.7979], ["O", 0.9369, 0.5997, 0.6812], ["O", 0.47, 0.0014, 0.6433], ["O", 0.3746, 0.0607, 0.6978], ["O", 0.4613, 0.4588, 0.9648], ["O", 0.341, 0.1753, 0.962], ["O", 0.3525, 0.4754, 0.6838], ["O", 0.2464, 0.7754, 0.8599], ["O", 0.4899, 0.99, 0.9617], ["O", 0.9302, 0.2412, 0.7485], ["O", 0.1687, 0.808, 0.6381], ["O", 0.8206, 0.7418, 0.6935], ["O", 0.703, 0.4093, 0.6432], ["O", 0.1901, 0.5496, 0.7926], ["O", 0.0278, 0.9997, 0.7303], ["O", 0.5786, 0.4077, 0.8581], ["O", 0.8791, 0.6483, 0.9587], ["O", 0.9232, 0.8753, 0.8063], ["Ta", 0.3296, 0.8933, 0.7226], ["O", 0.1223, 0.1563, 0.7769], ["O", 0.6478, 0.3269, 0.9587], ["Ta", 0.4566, 0.6401, 0.6598], ["O", 0.341, 0.0048, 0.7565], ["O", 0.2818, 0.8064, 0.6836], ["O", 0.2996, 0.1243, 0.6393], ["O", 0.4354, 0.8079, 0.9118], ["La", 0.157, 0.0572, 0.9218], ["Ta", 0.9308, 0.8776, 0.8603], ["O", 0.53, 0.541, 0.6399], ["O", 0.9135, 0.9375, 0.8965], ["O", 0.86, 0.0613, 0.789], ["Ta", 0.5993, 0.5537, 0.88], ["O", 0.6127, 0.8163, 0.6404], ["O", 0.1891, 0.8706, 0.9616], ["O", 0.8513, 0.17, 0.6423], ["O", 0.3538, 0.7481, 0.7409], ["O", 0.6523, 0.2487, 0.7663], ["O", 0.9525, 0.4054, 0.914], ["Ta", 0.4395, 0.4545, 0.7164], ["O", 0.5019, 0.6128, 0.7369], ["Ta", 0.698, 0.0356, 0.8541], ["O", 0.885, 0.7244, 0.7501], ["O", 0.7523, 0.0947, 0.8901], ["O", 0.0798, 0.8668, 0.8837], ["O", 0.6167, 0.9876, 0.7658]]}, "structure_after_r2scan": {"lattice_angstrom": [[9.567, 5.524, 0.0], [-9.567, 5.524, 0.0], [0.0, 0.0, 46.682]], "sites_fractional": [["Ga", 0.9994, 0.5034, 0.6002], ["Ga", 0.1651, 0.83, 0.5982], ["Ga", 0.9982, 0.9999, 0.6004], ["Ga", 0.168, 0.3367, 0.5992], ["Ga", 0.3294, 0.6676, 0.5994], ["Ga", 0.3271, 0.1638, 0.6014], ["Ga", 0.5047, 0.5039, 0.6015], ["Ga", 0.6598, 0.8314, 0.6025], ["Ga", 0.4928, 0.0006, 0.6035], ["Ga", 0.6686, 0.3412, 0.6044], ["Ga", 0.8327, 0.6694, 0.5991], ["Ga", 0.8309, 0.1675, 0.6009], ["N", 0.1651, 0.6643, 0.5852], ["N", 0.332, 0.001, 0.5866], ["N", 0.1644, 0.1674, 0.5867], ["N", 0.3366, 0.5017, 0.5872], ["N", 0.4967, 0.8376, 0.5877], ["N", 0.498, 0.3329, 0.5893], ["N", 0.6653, 0.6704, 0.5865], ["N", 0.8281, 0.9983, 0.5881], ["N", 0.6636, 0.1699, 0.5901], ["N", 0.8314, 0.5007, 0.5869], ["N", 0.0003, 0.8362, 0.5867], ["N", 0.9974, 0.3341, 0.5874], ["Ga", 0.1666, 0.666, 0.5444], ["Ga", 0.3341, 0.0005, 0.5454], ["Ga", 0.1668, 0.1665, 0.5453], ["Ga", 0.3344, 0.5003, 0.5454], ["Ga", 0.4999, 0.8347, 0.546], ["Ga", 0.5001, 0.3333, 0.5465], ["Ga", 0.6661, 0.6675, 0.5453], ["Ga", 0.8321, 0.9992, 0.5459], ["Ga", 0.6656, 0.1673, 0.5467], ["Ga", 0.8328, 0.4995, 0.5455], ["Ga", 0.0, 0.8339, 0.545], ["Ga", 0.9995, 0.3335, 0.5454], ["N", 0.0, 0.5, 0.5317], ["N", 0.1667, 0.8333, 0.5317], ["N", 0.0, 0.0, 0.5317], ["N", 0.1667, 0.3333, 0.5317], ["N", 0.3333, 0.6667, 0.5317], ["N", 0.3333, 0.1667, 0.5317], ["N", 0.5, 0.5, 0.5317], ["N", 0.6667, 0.8333, 0.5317], ["N", 0.5, 0.0, 0.5317], ["N", 0.6667, 0.3333, 0.5317], ["N", 0.8333, 0.6667, 0.5317], ["N", 0.8333, 0.1667, 0.5317], ["Ga", 0.0, 0.5, 0.4898], ["Ga", 0.1667, 0.8333, 0.4898], ["Ga", 0.0, 0.0, 0.4898], ["Ga", 0.1667, 0.3333, 0.4898], ["Ga", 0.3333, 0.6667, 0.4898], ["Ga", 0.3333, 0.1667, 0.4898], ["Ga", 0.5, 0.5, 0.4898], ["Ga", 0.6667, 0.8333, 0.4898], ["Ga", 0.5, 0.0, 0.4898], ["Ga", 0.6667, 0.3333, 0.4898], ["Ga", 0.8333, 0.6667, 0.4898], ["Ga", 0.8333, 0.1667, 0.4898], ["N", 0.1667, 0.6667, 0.4761], ["N", 0.3333, 1.0, 0.4761], ["N", 0.1667, 0.1667, 0.4761], ["N", 0.3333, 0.5, 0.4761], ["N", 0.5, 0.8333, 0.4761], ["N", 0.5, 0.3333, 0.4761], ["N", 0.6667, 0.6667, 0.4761], ["N", 0.8333, 1.0, 0.4761], ["N", 0.6667, 0.1667, 0.4761], ["N", 0.8333, 0.5, 0.4761], ["N", 0.0, 0.8333, 0.4761], ["N", 1.0, 0.3333, 0.4761], ["Ga", 0.1667, 0.6667, 0.4341], ["Ga", 0.3333, 1.0, 0.4341], ["Ga", 0.1667, 0.1667, 0.4341], ["Ga", 0.3333, 0.5, 0.4341], ["Ga", 0.5, 0.8333, 0.4341], ["Ga", 0.5, 0.3333, 0.4341], ["Ga", 0.6667, 0.6667, 0.4341], ["Ga", 0.8333, 1.0, 0.4341], ["Ga", 0.6667, 0.1667, 0.4341], ["Ga", 0.8333, 0.5, 0.4341], ["Ga", 0.0, 0.8333, 0.4341], ["Ga", 1.0, 0.3333, 0.4341], ["N", 0.0, 0.5, 0.4204], ["N", 0.1667, 0.8333, 0.4204], ["N", 0.0, 0.0, 0.4204], ["N", 0.1667, 0.3333, 0.4204], ["N", 0.3333, 0.6667, 0.4204], ["N", 0.3333, 0.1667, 0.4204], ["N", 0.5, 0.5, 0.4204], ["N", 0.6667, 0.8333, 0.4204], ["N", 0.5, 0.0, 0.4204], ["N", 0.6667, 0.3333, 0.4204], ["N", 0.8333, 0.6667, 0.4204], ["N", 0.8333, 0.1667, 0.4204], ["Ga", 0.0, 0.5, 0.3785], ["Ga", 0.1667, 0.8333, 0.3785], ["Ga", 0.0, 0.0, 0.3785], ["Ga", 0.1667, 0.3333, 0.3785], ["Ga", 0.3333, 0.6667, 0.3785], ["Ga", 0.3333, 0.1667, 0.3785], ["Ga", 0.5, 0.5, 0.3785], ["Ga", 0.6667, 0.8333, 0.3785], ["Ga", 0.5, 0.0, 0.3785], ["Ga", 0.6667, 0.3333, 0.3785], ["Ga", 0.8333, 0.6667, 0.3785], ["Ga", 0.8333, 0.1667, 0.3785], ["N", 0.1667, 0.6667, 0.3648], ["N", 0.3333, 1.0, 0.3648], ["N", 0.1667, 0.1667, 0.3648], ["N", 0.3333, 0.5, 0.3648], ["N", 0.5, 0.8333, 0.3648], ["N", 0.5, 0.3333, 0.3648], ["N", 0.6667, 0.6667, 0.3648], ["N", 0.8333, 1.0, 0.3648], ["N", 0.6667, 0.1667, 0.3648], ["N", 0.8333, 0.5, 0.3648], ["N", 0.0, 0.8333, 0.3648], ["N", 1.0, 0.3333, 0.3648], ["H", 0.3333, 1.0, 0.3429], ["H", 0.1667, 0.1667, 0.3429], ["H", 0.3333, 0.5, 0.3429], ["H", 0.5, 0.8333, 0.3429], ["H", 0.6667, 0.6667, 0.3429], ["H", 0.6667, 0.1667, 0.3429], ["H", 0.8333, 0.5, 0.3429], ["H", 0.0, 0.8333, 0.3429], ["H", 1.0, 0.3333, 0.3429], ["Ga", 0.0029, 0.5005, 0.0027], ["Ga", 0.1687, 0.8376, 0.9999], ["Ga", 0.0011, 0.9999, 0.9967], ["Ga", 0.1737, 0.3404, 0.0003], ["Ga", 0.3327, 0.67, 0.0006], ["Ga", 0.3346, 0.166, 0.0017], ["Ga", 0.5013, 0.497, 0.0034], ["Ga", 0.6637, 0.8257, 0.9971], ["Ga", 0.5023, 1.0, 0.001], ["Ga", 0.6696, 0.3313, 0.0002], ["Ga", 0.8411, 0.6645, 0.9971], ["Ga", 0.836, 0.1648, 0.0014], ["N", 0.1678, 0.6706, 0.0143], ["N", 0.3359, 0.0004, 0.0146], ["N", 0.1665, 0.1683, 0.0128], ["N", 0.3375, 0.5062, 0.0146], ["N", 0.5031, 0.8329, 0.0137], ["N", 0.5034, 0.3309, 0.0152], ["N", 0.6735, 0.665, 0.0123], ["N", 0.8316, 0.9943, 0.0122], ["N", 0.6696, 0.1656, 0.0137], ["N", 0.834, 0.4983, 0.0139], ["N", 0.0011, 0.8346, 0.0126], ["N", 0.0024, 0.3321, 0.0147], ["Ga", 0.1673, 0.668, 0.0559], ["Ga", 0.3335, 0.9998, 0.0559], ["Ga", 0.1657, 0.1664, 0.055], ["Ga", 0.3333, 0.501, 0.0561], ["Ga", 0.5011, 0.8332, 0.0553], ["Ga", 0.5006, 0.3326, 0.0563], ["Ga", 0.669, 0.6677, 0.0548], ["Ga", 0.8331, 0.9982, 0.0546], ["Ga", 0.667, 0.1667, 0.0557], ["Ga", 0.8328, 0.5003, 0.0555], ["Ga", 0.9998, 0.8336, 0.0547], ["Ga", 0.0004, 0.3329, 0.056], ["N", 0.0, 0.5, 0.0693], ["N", 0.1667, 0.8333, 0.0693], ["N", 0.0, 0.0, 0.0693], ["N", 0.1667, 0.3333, 0.0693], ["N", 0.3333, 0.6667, 0.0693], ["N", 0.3333, 0.1667, 0.0693], ["N", 0.5, 0.5, 0.0693], ["N", 0.6667, 0.8333, 0.0693], ["N", 0.5, 0.0, 0.0693], ["N", 0.6667, 0.3333, 0.0693], ["N", 0.8333, 0.6667, 0.0693], ["N", 0.8333, 0.1667, 0.0693], ["Ga", 0.0, 0.5, 0.1113], ["Ga", 0.1667, 0.8333, 0.1113], ["Ga", 0.0, 0.0, 0.1113], ["Ga", 0.1667, 0.3333, 0.1113], ["Ga", 0.3333, 0.6667, 0.1113], ["Ga", 0.3333, 0.1667, 0.1113], ["Ga", 0.5, 0.5, 0.1113], ["Ga", 0.6667, 0.8333, 0.1113], ["Ga", 0.5, 0.0, 0.1113], ["Ga", 0.6667, 0.3333, 0.1113], ["Ga", 0.8333, 0.6667, 0.1113], ["Ga", 0.8333, 0.1667, 0.1113], ["N", 0.1667, 0.6667, 0.125], ["N", 0.3333, 1.0, 0.125], ["N", 0.1667, 0.1667, 0.125], ["N", 0.3333, 0.5, 0.125], ["N", 0.5, 0.8333, 0.125], ["N", 0.5, 0.3333, 0.125], ["N", 0.6667, 0.6667, 0.125], ["N", 0.8333, 1.0, 0.125], ["N", 0.6667, 0.1667, 0.125], ["N", 0.8333, 0.5, 0.125], ["N", 0.0, 0.8333, 0.125], ["N", 1.0, 0.3333, 0.125], ["Ga", 0.1667, 0.6667, 0.1669], ["Ga", 0.3333, 1.0, 0.1669], ["Ga", 0.1667, 0.1667, 0.1669], ["Ga", 0.3333, 0.5, 0.1669], ["Ga", 0.5, 0.8333, 0.1669], ["Ga", 0.5, 0.3333, 0.1669], ["Ga", 0.6667, 0.6667, 0.1669], ["Ga", 0.8333, 1.0, 0.1669], ["Ga", 0.6667, 0.1667, 0.1669], ["Ga", 0.8333, 0.5, 0.1669], ["Ga", 0.0, 0.8333, 0.1669], ["Ga", 1.0, 0.3333, 0.1669], ["N", 0.0, 0.5, 0.1806], ["N", 0.1667, 0.8333, 0.1806], ["N", 0.0, 0.0, 0.1806], ["N", 0.1667, 0.3333, 0.1806], ["N", 0.3333, 0.6667, 0.1806], ["N", 0.3333, 0.1667, 0.1806], ["N", 0.5, 0.5, 0.1806], ["N", 0.6667, 0.8333, 0.1806], ["N", 0.5, 0.0, 0.1806], ["N", 0.6667, 0.3333, 0.1806], ["N", 0.8333, 0.6667, 0.1806], ["N", 0.8333, 0.1667, 0.1806], ["Ga", 0.0, 0.5, 0.2225], ["Ga", 0.1667, 0.8333, 0.2225], ["Ga", 0.0, 0.0, 0.2225], ["Ga", 0.1667, 0.3333, 0.2225], ["Ga", 0.3333, 0.6667, 0.2225], ["Ga", 0.3333, 0.1667, 0.2225], ["Ga", 0.5, 0.5, 0.2225], ["Ga", 0.6667, 0.8333, 0.2225], ["Ga", 0.5, 0.0, 0.2225], ["Ga", 0.6667, 0.3333, 0.2225], ["Ga", 0.8333, 0.6667, 0.2225], ["Ga", 0.8333, 0.1667, 0.2225], ["N", 0.1667, 0.6667, 0.2363], ["N", 0.3333, 1.0, 0.2363], ["N", 0.1667, 0.1667, 0.2363], ["N", 0.3333, 0.5, 0.2363], ["N", 0.5, 0.8333, 0.2363], ["N", 0.5, 0.3333, 0.2363], ["N", 0.6667, 0.6667, 0.2363], ["N", 0.8333, 1.0, 0.2363], ["N", 0.6667, 0.1667, 0.2363], ["N", 0.8333, 0.5, 0.2363], ["N", 0.0, 0.8333, 0.2363], ["N", 1.0, 0.3333, 0.2363], ["H", 0.3333, 1.0, 0.2581], ["H", 0.1667, 0.1667, 0.2581], ["H", 0.3333, 0.5, 0.2581], ["H", 0.5, 0.8333, 0.2581], ["H", 0.6667, 0.6667, 0.2581], ["H", 0.6667, 0.1667, 0.2581], ["H", 0.8333, 0.5, 0.2581], ["H", 0.0, 0.8333, 0.2581], ["H", 1.0, 0.3333, 0.2581], ["Ta", 0.783, 0.7111, 0.778], ["O", 0.572, 0.4655, 0.6954], ["O", 0.0492, 0.2508, 0.8189], ["O", 0.157, 0.3261, 0.6387], ["O", 0.492, 0.5681, 0.8849], ["Ta", 0.7241, 0.5473, 0.6659], ["O", 0.9991, 0.9989, 0.9575], ["O", 0.6386, 0.5158, 0.9231], ["O", 0.3547, 0.9721, 0.907], ["Ta", 0.0835, 0.6499, 0.6698], ["O", 0.7703, 0.75, 0.8727], ["O", 0.5433, 0.0647, 0.8561], ["O", 0.1138, 0.5302, 0.6917], ["O", 0.7319, 0.132, 0.8149], ["Ta", 0.0233, 0.1499, 0.7387], ["O", 0.8509, 0.9772, 0.8362], ["O", 0.512, 0.9574, 0.7179], ["O", 0.4026, 0.2645, 0.9106], ["O", 0.4168, 0.2883, 0.7396], ["O", 0.8874, 0.3698, 0.7937], ["O", 0.0836, 0.8571, 0.6791], ["O", 0.4368, 0.2167, 0.8003], ["O", 0.0117, 0.5308, 0.6387], ["Ta", 0.5068, 0.3331, 0.9433], ["O", 0.1041, 0.741, 0.7257], ["O", 0.6429, 0.7962, 0.9578], ["O", 0.3281, 0.6948, 0.9608], ["O", 0.5466, 0.8382, 0.8567], ["Ta", 0.7587, 0.1426, 0.774], ["Ta", 0.2925, 0.9753, 0.6616], ["Ta", 0.9491, 0.7922, 0.7099], ["Ta", 0.3419, 0.8564, 0.9404], ["O", 0.009, 0.4931, 0.9635], ["Ta", 0.0454, 0.4183, 0.8154], ["O", 0.0354, 0.515, 0.8486], ["Ta", 0.0085, 0.3202, 0.9413], ["O", 0.8804, 0.5885, 0.8941], ["O", 0.1083, 0.0337, 0.836], ["La", 0.6454, 0.9869, 0.6769], ["O", 0.7277, 0.9264, 0.7195], ["La", 0.811, 0.9773, 0.9281], ["O", 0.3212, 0.6433, 0.6386], ["La", 0.6615, 0.3361, 0.8196], ["O", 0.131, 0.6855, 0.915], ["O", 0.6519, 0.7626, 0.769], ["La", 0.4472, 0.6071, 0.9314], ["O", 0.1896, 0.3255, 0.7319], ["Ta", 0.5616, 0.813, 0.7373], ["O", 0.8249, 0.678, 0.6375], ["Ta", 0.0235, 0.0681, 0.8046], ["Ta", 0.0537, 0.6808, 0.8698], ["O", 0.961, 0.7229, 0.8425], ["O", 0.995, 0.0211, 0.64], ["O", 0.5075, 0.749, 0.6932], ["O", 0.8567, 0.1726, 0.9611], ["Ta", 0.443, 0.1706, 0.7636], ["Ta", 0.01, 0.1775, 0.6568], ["O", 0.9858, 0.1566, 0.696], ["Ta", 0.9538, 0.5733, 0.9317], ["O", 0.1807, 0.3873, 0.962], ["O", 0.0516, 0.2207, 0.9171], ["La", 0.1107, 0.5149, 0.7401], ["Ta", 0.422, 0.8992, 0.8758], ["O", 0.7125, 0.5496, 0.7987], ["O", 0.895, 0.582, 0.6865], ["O", 0.4716, 0.0053, 0.6437], ["O", 0.343, 0.0436, 0.6991], ["O", 0.468, 0.458, 0.9648], ["O", 0.349, 0.1758, 0.9626], ["O", 0.3386, 0.4703, 0.6833], ["O", 0.2546, 0.7795, 0.8583], ["O", 0.4912, 0.9869, 0.9613], ["O", 0.9109, 0.2474, 0.7436], ["O", 0.1797, 0.8096, 0.6365], ["O", 0.7853, 0.7336, 0.6897], ["O", 0.6842, 0.389, 0.6433], ["O", 0.1761, 0.5265, 0.7898], ["O", 0.0019, 0.9692, 0.7265], ["O", 0.6285, 0.4197, 0.8595], ["O", 0.8851, 0.6515, 0.9589], ["O", 0.9329, 0.866, 0.7956], ["Ta", 0.3072, 0.8715, 0.7231], ["O", 0.1372, 0.136, 0.7719], ["O", 0.6556, 0.3195, 0.9604], ["Ta", 0.4554, 0.6364, 0.6606], ["O", 0.3192, 0.9817, 0.7571], ["O", 0.2831, 0.8008, 0.6826], ["O", 0.2935, 0.1183, 0.6399], ["O", 0.4446, 0.8058, 0.9098], ["La", 0.1801, 0.065, 0.9215], ["Ta", 0.9585, 0.8924, 0.8606], ["O", 0.5384, 0.5383, 0.6416], ["O", 0.9674, 0.9896, 0.8934], ["O", 0.8863, 0.0644, 0.7746], ["Ta", 0.653, 0.5606, 0.8836], ["O", 0.6145, 0.8152, 0.6413], ["O", 0.1957, 0.8636, 0.9603], ["O", 0.8437, 0.163, 0.642], ["O", 0.3399, 0.7337, 0.7411], ["O", 0.6355, 0.2238, 0.7644], ["O", 0.9282, 0.3973, 0.916], ["Ta", 0.4103, 0.4317, 0.7166], ["O", 0.4739, 0.5913, 0.7363], ["Ta", 0.7022, 0.0115, 0.8494], ["O", 0.8517, 0.6789, 0.7444], ["O", 0.7621, 0.0721, 0.8851], ["O", 0.094, 0.8673, 0.8837], ["O", 0.6104, 0.9687, 0.767]]}, "definitions": "The barrier for holes is the channel's valence edge less the insulator's, and that for electrons is the insulator's conduction edge less the channel's. By our own rule, the glass's valence edge passes over one filled level for every 20 anions, which in oxides usually puts it 0.2 to 0.7 eV under the highest, and with nitrogen can put it further. Its conduction edge passes over up to as many empty levels that are spread over fewer than ten atoms.", "run_times": ["r²SCAN and HSE06 on the channel's crystal (4 atoms): 11 s on 16 vCPUs (Intel Xeon).", "melt, quench and vibrations of the glass with PET-MAD, 6 runs (99 atoms): 1,501 to 2,446 s each on 4 vCPUs (AMD EPYC).", "r²SCAN relaxation of the glass in the DFT code, 6 runs (99 atoms): 170 to 598 s each on 16 vCPUs (AMD EPYC, Intel Xeon).", "levels of the glass in the DFT code, once with HSE06 and twice with dielectric-dependent PBE0, 6 runs (99 atoms): 294 to 474 s each on 16 vCPUs (AMD EPYC, Intel Xeon).", "melt and quench of the insulator on the channel with PET-MAD, 10 runs (276 atoms): 881 to 4,053 s each on 16 vCPUs (AMD EPYC, Intel Xeon).", "r²SCAN relaxation of the stack in the DFT code, 10 runs (366 atoms): 393 to 1,112 s each on 16 vCPUs (AMD EPYC, Intel Xeon)."]}